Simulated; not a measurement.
{"formula": "CuI", "space_group": "F-43m", "property": "the optical frequencies, with the atoms that move in each", "method": {"name": "lattice dynamics at Γ, starting from the crystal as relaxed in r²SCAN0", "program": "our DFT code", "run_in": "r²SCAN0", "as_run": ["Our DFT code calculated the vibrations at Γ by perturbation theory in r²SCAN0, for the relaxed crystal."], "in_general": "The harmonic frequencies at the zone centre of the primitive cell are calculated in the ground state's own method and magnetic order, for a metal or an insulator. They leave out the longitudinal shift, anharmonicity and the rest of the zone, so they can't show that a crystal is stable. Against 15 or more crystals' measurements, r²SCAN's and HSE06's highest frequency was typically 2 or 3% off, more if soft. Our DFT code gives the force constants, or VASP the forces on displaced atoms, from which our own scripts take them. The scripts impose the crystal's symmetry and the acoustic sum rule, and find the modes."}, "notes": ["Our DFT code calculated the vibrations at Γ by perturbation theory in r²SCAN0, for the relaxed crystal."], "values": {"lowest_optical_vibration_at_Γ_in_cm⁻¹": 126, "highest_vibration_at_Γ_without_the_longitudinal_shift_in_cm⁻¹": 126}, "structure": {"cell": {"a": 6.061}, "sites": [["Cu", "4a", 0, 0, 0], ["I", "4c", 0.25, 0.25, 0.25]], "relaxed_in": "r²SCAN0", "starting_structure": "a measured one from the Crystallography Open Database"}, "notes_on_the_results": {"notes": ["Optical vibrations at Γ in cm⁻¹: 126 (×3). Its kinetic energy is 67% Cu and 33% I. In a polar crystal these are the transverse frequencies.", "Each element's frequency in cm⁻¹, if one of its atoms moved in every primitive cell, all in step, with the other atoms held, as a root mean square over sites and directions: Cu 103 and I 73. The root mean square of all the frequencies at Γ, with the three acoustic ones as zero, is 89 cm⁻¹."]}, "run_times": {"this_calculation": ["Our DFT code, r²SCAN0 DFPT Γ-point phonons with their ground state (2 atoms, 7×7×7 k-mesh): 76 s on 16 vCPUs (Intel Xeon)."]}}